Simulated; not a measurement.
{"step": "CH2NCH2* → CH2NCH* + H*", "face": "Ir(111)", "about": "Part of a network of reactions for the thermal atomic layer deposition of Ir on itself. The slab was cut from the crystal at rev-vdW-DF2's lattice (a = 3.859 Å), and is 11.1 Å thick, with its lowest 67% of atoms held. In rev-vdW-DF2's tests of this slab with Cl, CO and an adatom, a finer k-mesh than the energies' moved an energy of adsorption by up to 0.02 eV (1.0%), a wider cell (where the site was the same) by 0.05 eV (2.3%), and more held layers by 0.06 eV (2.9%), where the percentages are of those energies' mean size.", "method": "Plane-wave PAW DFT in our DFT code. rev-vdW-DF2 made the structures and vibrations, from starts that learned potentials proposed, and r²SCAN+rVV10, optB88-vdW and RPBE are single points on those structures. optB88-vdW is close kin to rev-vdW-DF2, so their agreement shows little, and RPBE has no dispersion, so it binds large fragments too weakly. A star marks what is adsorbed. Each fragment is alone in its cell on a clean face, where a film that grows is crowded and rough. Energies are electronic, with no zero-point energy unless they say so. The slab is Ir96, with its lowest 64 atoms held, in a cell of 1.03 nm² by 27.5 Å, with a dipole correction. Its k-mesh is 2×2 shifted for structures and 3×3 shifted for energies, which are extrapolated from a Gaussian smearing of 0.2 eV. Each energy had a search for lower electronic states. rev-vdW-DF2's also tested for a magnet, and the other methods have spin only where it found one. Wavenumbers are with the slab held still, so by the reduced mass the stretch of a bond to one of its atoms is too low, by up to about half where that atom is much the lighter. Reactants and products are each at their lowest found, and apart, from runs that aren't among those timed here. Atoms count as bonded within 1.22 times the sum of their covalent radii plus 0.1 Å, and hollows of different stacking aren't told apart.", "search": "The learned potential PET-MAD began 18 scans and 40 guesses with the bonds half made, and refined the lowest, which it also tried at 24 other places. Another learned potential climbed from 32 copies of the lowest tops. DFT tried 4 of the lowest paths, and a lower one may exist. Moves between sites and conformers are taken to be faster than the step. One calculator jumped between all these structures, which is the likely cause of any warning on its trajectory's energy.", "known_errors": ["Against 15 barriers of small molecules on Ru, Rh, Ir and NiAl, derived from measurements (three are those of functionals that match molecular beams, one of them RPBE), the mean absolute error was 0.41 eV (46% of the mean size) in rev-vdW-DF2, 0.50 (55%) in r²SCAN+rVV10, 0.35 (39%) in optB88-vdW and 0.16 (18%) in RPBE. On average rev-vdW-DF2 put the 7 from the gas 0.56 eV (77%) too low, the 5 splittings on the surface 0.29 eV (31%) too low and the 3 recombinations 0.28 eV (22%) too high. In rev-vdW-DF2, 29 differences between them of over 0.2 eV (0.87 on average) were 58% off, and 86% had the right sign. So rev-vdW-DF2 missed our pass mark (0.2 eV and 25%, with differences under 50% off and 85% right in sign). RPBE met it. Trends between faces are barely tested. No measured case had a halogen, a precursor or a large ligand, or was on Mo or a silicide.", "A random 162 steps were searched again on PET-MAD alone, about three times as hard and from another seed. In rev-vdW-DF2 its top was over 0.1 eV lower (about 14% of a typical barrier) in 24, and that much higher in 11. Only 10 of the lower ones were converged saddles that lead to the products, and those were at most 0.5 eV lower.", "As a test of the program alone, VASP made r²SCAN+rVV10 single points on the same structures for 1099 steps of smaller fragments without spin. Its barriers differed from our DFT code's by a mean 0.004 eV (0.6% of their mean size), and by at most 0.03."], "outcome": "The top is a saddle that was converged on DFT's forces, with a negative curvature along its mode. DFT relaxations from its two sides gave the structures before and after it. Those could stop at 0.05 eV/Å, so either may be a shelf and no true minimum.", "top_above_the_reactants_eV": {"rev-vdW-DF2": 0.48, "r²SCAN+rVV10": 0.49, "optB88-vdW": 0.52, "RPBE": 0.36, "range": "0.16 eV, 35% of their mean size (0.04 eV without RPBE)"}, "reaction_energy_eV": {"rev-vdW-DF2": -0.25, "r²SCAN+rVV10": -0.25, "optB88-vdW": -0.24, "RPBE": -0.37, "range": "0.13 eV, 47% of their mean size (0.01 eV without RPBE)", "signs": "agree"}, "rates": {"about": "By transition-state theory, at kT/h over the highest in free energy of the top and the two sides, with no tunnelling, diffusion or count of equivalent paths. Where two fragments meet, a constant is per site, and is to be multiplied by both coverages. The adsorbate's atoms vibrate harmonically on a rigid slab, with imaginary modes and those under 50 cm⁻¹ raised to that, which understates the entropy of what is loosely bound.", "°C": [200, 300, 400], "forward": {"rev-vdW-DF2_zero_point_change_to_the_top_eV": -0.12, "rev-vdW-DF2_prefactor_over_the_top_at_300_°C_per_s": "8.0e+12", "log10_rate_constant_per_s": {"rev-vdW-DF2": [9.0, 9.7, 10.2], "r²SCAN+rVV10": [8.9, 9.6, 10.2], "optB88-vdW": [8.5, 9.3, 9.9], "RPBE": [10.2, 10.7, 11.1], "range": [1.7, 1.4, 1.2], "range_without_RPBE": [0.5, 0.4, 0.3]}}, "backward": {"rev-vdW-DF2_zero_point_change_to_the_top_eV": -0.01, "rev-vdW-DF2_prefactor_over_the_top_at_300_°C_per_s": "5.7e+12", "log10_rate_constant_per_s": {"rev-vdW-DF2": [5.1, 6.5, 7.4], "r²SCAN+rVV10": [5.0, 6.3, 7.3], "optB88-vdW": [4.7, 6.2, 7.1], "RPBE": [5.0, 6.4, 7.3], "range": [0.4, 0.3, 0.3], "range_without_RPBE": [0.4, 0.3, 0.3]}}}, "in_rev-vdW-DF2": {"apart": {"CH2NCH2*": "C to 1 Ir (×2); N to 1 Ir", "CH2NCH*": "C to 2 Ir; N to 1 Ir", "H*": "H to 1 Ir"}, "along_the_path": {"before": {"eV_against_the_top_on_the_structures_mesh": -0.38, "parting_C5–H7_Å": 1.1, "bonded": "N to 1 Ir; C to 1 Ir"}, "top": {"eV_against_the_top_on_the_structures_mesh": 0.0, "parting_C5–H7_Å": 1.37, "bonded": "N to 1 Ir; C to 2 Ir; H to 1 Ir"}, "after": {"eV_against_the_top_on_the_structures_mesh": -0.61, "parting_C5–H7_Å": 2.81, "bonded": "N to 1 Ir; C to 2 Ir; H to 2 Ir"}}, "at_the_top": {"bonds_to_the_slab_Å": {"N4–Ir(s)": [2.04], "C5–Ir(s)": [2.1, 2.23], "H7–Ir(s)": [1.71]}, "own_bonds_Å": {"C1–H2": 1.09, "C1–H3": 1.09, "C1–N4": 1.28, "N4–C5": 1.44, "C5–H6": 1.1, "C5–H7": 1.37}, "bader_charge_e": -0.11, "bader_charges_e": {"C1": 0.63, "H2": 0.09, "H3": 0.06, "N4": -1.11, "C5": 0.12, "H6": 0.07, "H7": 0.02}, "work_function_eV": {"clean": 5.75, "with_it": 4.53}, "d_band_centre_of_the_bonded_atoms_when_clean_eV": -2.13, "largest_move_of_a_slab_atom_Å": 0.11, "wavenumbers_cm-1": "460i 92 186 302 305 421 447 622 650 763 915 920 1038 1163 1215 1406 1577 1831 2941 3014 3141", "structure_Å": "C1 0.00 0.00 3.13; H2 -0.03 1.09 3.20; H3 -0.06 -0.62 4.03; N4 0.09 -0.55 1.98; C5 0.09 -1.97 1.74; H6 -0.16 -2.58 2.63; H7 1.40 -2.35 1.80; Ir(s) 0.18 0.15 0.06; Ir(s) 1.57 -2.29 0.10; Ir(s) -1.18 -2.29 0.10"}}, "run_times": ["a search for a fragment's poses with the learned potential PET-MAD (103 atoms): 498 s on 16 vCPUs (AMD EPYC).", "a search for a step's saddles with the learned potential PET-MAD (103 atoms): 1,072 s on 16 vCPUs (AMD EPYC).", "rev-vdW-DF2 search for a saddle and its ends in our DFT code, with the learned potential PET-MAD choosing the steps, 2 runs (103 atoms): 901 to 1,633 s each on 16 vCPUs (AMD EPYC).", "rev-vdW-DF2 relaxation of a slab in our DFT code (96 atoms): 58 s on 16 vCPUs (AMD EPYC).", "rev-vdW-DF2 single point on a slab in our DFT code, with a search for lower electronic states, 3 runs (96 to 103 atoms): 30 to 727 s each on 16 vCPUs (AMD EPYC).", "r²SCAN+rVV10 single point on a slab in our DFT code, with a search for lower electronic states, 2 runs (96 to 103 atoms): 206 to 358 s each on 16 vCPUs (AMD EPYC).", "optB88-vdW single point on a slab in our DFT code, with a search for lower electronic states, 2 runs (96 to 103 atoms): 52 to 96 s each on 16 vCPUs (AMD EPYC).", "RPBE single point on a slab in our DFT code, with a search for lower electronic states, 2 runs (96 to 103 atoms): 39 to 104 s each on 16 vCPUs (AMD EPYC).", "searches for saddles and their ends with a learned potential, and not DFT (103 atoms): 17 s on one shared H100.", "rev-vdW-DF2 force constants of an adsorbate by finite differences in our DFT code, 2 runs (103 atoms): 474 to 746 s each on 16 vCPUs (AMD EPYC)."]}